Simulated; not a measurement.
{"formula": "Nb3Ga", "space_group": "Pm-3n", "property": "a calculation that gave no result", "of": {"calculation": "a core-hole calculation", "settings": {"element": "Nb", "functional": "hse06"}}, "method": {"name": "a core-hole calculation in HSE06, for the crystal as relaxed in r²SCAN", "program": "dft"}, "structure": {"cell": {"a": 5.164}, "sites": [["Nb", "6c", 0.25, 0, 0.5], ["Ga", "2a", 0, 0, 0]], "relaxed_in": "r²SCAN", "starting_structure": "a measured one from the Crystallography Open Database"}, "ground_state": {"method": "r²SCAN", "program": "dft", "energy_above_hull_meV_per_atom": 45, "magnetic_order": "none"}, "notes_on_the_results": {"notes": ["The DFT code gave no binding energy, since with the hole the supercell's moments or occupations changed by more than it allows for a hole."]}, "run_times": {"this_calculation": ["HSE06 single point (8 atoms, 256 k-points): 58 s on 16 vCPUs (AMD EPYC).", "HSE06 ΔSCF core-level binding energy from a ground state and a spin-polarised core-hole run, with its final state rejected (32 atoms, 4×4×4 k-mesh): 46 min on 32 vCPUs (AMD EPYC).", "Together these used 25 vCPU-hours."]}}